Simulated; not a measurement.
{"formula": "BaCuSb", "space_group": "P-6m2", "property": "relaxed structure and formation energy", "method": {"name": "r²SCAN+rVV10", "program": "dft"}, "notes": ["A learned potential took the relaxation's first steps, and DFT finished it. No distortion of lower symmetry was looked for, except any that an order of spins or orbitals brings, so the crystal may be unstable against one.", "The values with spin–orbit coupling rest on a further run, with no atom moved. All the others leave it out.", "The hull is built from a list of measured and predicted phases of these elements, in the same method. Most of those were relaxed by a learned potential and then loosely by DFT, which in a few left the potential's cell as it was.", "In our tests the cohesive energies of 22 transition metals missed by 0.4 eV per atom on average, and a compound carries its elements' errors in proportion.", "The formation energy is relative to bcc Ba, fcc Cu and rhombohedral Sb."], "caution": "Some of these results are doubtful; see the notes after them.", "values": {"formation_energy_eV_per_atom": -0.827, "energy_above_hull_meV_per_atom": 10, "cohesive_energy_eV_per_atom": 3.88, "band_gap_eV": 0.0, "states_at_fermi_level_per_eV_per_atom": 0.07, "unenhanced_sommerfeld_coefficient_mJ_per_K2_per_mol_of_atoms": 0.17, "density_g_per_cm3": 6.23, "volume_Å3_per_atom": 28.67, "magnetic_order": "none", "formation_energy_with_spin_orbit_eV_per_atom": -0.827, "band_gap_with_spin_orbit_eV": 0.0, "states_at_fermi_level_with_spin_orbit_per_eV_per_atom": 0.09, "dimensions_of_bonding": 3, "is_polar": false, "nearest_neighbours_Å": {"Cu–Sb": 2.62, "Ba–Cu": 3.56}, "neighbours": {"Ba": "6 Cu at 3.56 Å and 6 Sb at 3.56 Å", "Cu": "3 Sb at 2.62 Å and 6 Ba at 3.56 Å", "Sb": "3 Cu at 2.62 Å and 6 Ba at 3.56 Å"}, "lowest_mixture_of_other_formulas": [{"formula": "Ba5Sb4", "space_group": "Cmce", "share_of_atoms": 0.375, "formation_energy_eV_per_atom": -1.316, "structure_is_from": "the Materials Project"}, {"formula": "Cu", "share_of_atoms": 0.333}, {"formula": "Ba3Sb4", "space_group": "Fdd2", "share_of_atoms": 0.292, "formation_energy_eV_per_atom": -1.104, "structure_is_by_analogy": true}], "energy_above_that_mixture_meV_per_atom": -12}, "structure": {"cell": {"a": 4.542, "c": 4.814}, "sites": [["Ba", "1a", 0, 0, 0], ["Cu", "1d", "1/3", "2/3", 0.5], ["Sb", "1f", "2/3", "1/3", 0.5]], "relaxed_in": "r²SCAN+rVV10", "before_relaxation": {"source": "a calculated one from the Alexandria database", "space_group": "P-6m2", "cell": {"a": 4.596, "c": 4.877}, "sites": [["Ba", "1a", 0, 0, 0], ["Cu", "1d", "1/3", "2/3", 0.5], ["Sb", "1f", "2/3", "1/3", 0.5]]}}, "notes_on_the_results": {"notes": ["The states at the Fermi level are averaged over about 0.1 eV. Its bands overlap so little that this average may be what gives it most of them, so they and the Sommerfeld coefficient are only rough.", "The crystal lies 10 meV per atom above another structure of this formula, one from the Materials Project in space group P6_3/mmc. That structure has a formation energy of −0.837 eV per atom and 28.6 Å³ per atom, and is listed with 6 atoms in its primitive cell. On its own mesh of k-points, that structure's gap is zero in r²SCAN+rVV10. The Materials Project or the COD lists a sample in that space group.", "No lower state came from starting with parallel spins.", "It has no gap, as the valence and conduction bands overlap, by at least 0.03 eV.", "With spin–orbit coupling it has no gap, as the valence and conduction bands overlap by at least 0.16 eV. Without it there is none, as they overlap by at least 0.03 eV. The two overlaps come from different k-points, so a change in them needn't all be the coupling's.", "Its bands, in r²SCAN+rVV10, touch or overlap only slightly, and that functional can close a real gap."], "on_the_method": {"known_error": "On compounds with a large volume per atom in our tests, it missed measured formation enthalpies by 0.06 eV per atom and volumes by 1.7% on average. Its competing phases and elements may have used any of our builds. Put on one zero, their energies agreed within 0.13 meV per atom in nine of ten, but about one magnetic run in fifty ended in another state."}}, "run_times": {"relaxation_and_ground_state": ["The learned potential PET-MAD, first guess at the structure, which DFT may not use (3 atoms): 11 s on 4 vCPUs (AMD EPYC).", "r²SCAN+rVV10 single point, 4 runs (3 atoms): from 5 s (5×5×5 k-mesh, spin-polarised) to 10 s (8×8×8 k-mesh, spin-polarised, light settings) on 4 vCPUs (AMD EPYC), summing to 32 s.", "r²SCAN+rVV10 relaxation (3 atoms, 8×8×8 k-mesh, 5 steps): 14 s on 4 vCPUs (AMD EPYC).", "r²SCAN+rVV10 relaxation (3 atoms, 3,150 k-points, 4 steps): 16 s on 16 vCPUs (AMD EPYC).", "r²SCAN+rVV10 single point with band energies, 2 runs (3 atoms, 648 k-points): 7 s (bands at 29 k-points) and 13 s (bands at 228 k-points) on 4 vCPUs (AMD EPYC).", "r²SCAN+rVV10 single point with band energies (3 atoms, 648 k-points, bands at 640 k-points): 12 s on 16 vCPUs (AMD EPYC).", "r²SCAN+rVV10 single point with density of states (3 atoms, 2,028 k-points): 12 s on 4 vCPUs (AMD EPYC).", "r²SCAN+rVV10+SOC single point with density of states (3 atoms, 2,028 k-points): 17 s on 16 vCPUs (AMD EPYC).", "r²SCAN+rVV10+SOC single point with band energies (3 atoms, 2,028 k-points, bands at 10 k-points): 12 s on 16 vCPUs (AMD EPYC).", "Together these used 21 vCPU-minutes."]}}